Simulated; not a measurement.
{"formula": "CaInMo2O8", "space_group": "I-4", "property": "magnetic ordering temperature, exchange couplings and magnons", "method": {"name": "r²SCAN+U (U = 2.7 eV on Mo) fit to collinear orders' energies, with a classical Monte Carlo", "program": "The DFT code and UppASD 6.0.2", "known_error": "On oxides and fluorides with a U it was mostly too low, and came within a quarter of the measured ordering temperature for 7 of 9 in our first test but only 1 of 11 in a second, where it gave 0.1 to 2 times the measured one, and it was far too high for a ferromagnetic iodide."}, "notes": ["The couplings are from the energies of collinear orders, with the relaxed crystal held. 6 runs were made, in cells of up to 24 atoms. The k-meshes have 32 to 40 points.", "They are fitted to E = −Σ J e·e over pairs of unit vectors, so a positive J favours parallel spins. There are 3 couplings, out to 7.2 Å, which take in those of longer bonds. They have as many terms as there are energies, so nothing tests the fit.", "The Curie–Weiss temperature is much rougher than an ordering temperature, and can have the wrong sign where couplings compete.", "A coupling's neighbours are the number of such pairs that an atom of its first site has, on average.", "With the same couplings, quantum spins S would have mean-field and Curie–Weiss temperatures (S + 1)/S times as large as these classical ones.", "With a U the couplings and magnons may still be too strong. Classical spins order too low, which can hide that in the temperature.", "An element's sites are numbered as they come in the structure.", "The remaining notes are on the crystal's structure and ground state.", "The gap in r²SCAN+U may be too narrow, but a U on Mo or W can also open a gap in a crystal that is really a metal.", "r²SCAN+U can choose the wrong magnetic order, or give one to a crystal that really has none.", "A U can give moments to a compound with one d electron that really has none, as it does the metal SrVO₃, and VO₂, whose ions really pair."], "caution": "Some of these results are doubtful; see the notes after them.", "values": {"neel_temperature_K": 26, "mean_field_temperature_K": 64, "curie_weiss_temperature_K": -70, "model_keeps_the_order": true, "magnon_bandwidth_meV": 34, "fastest_magnon_speed_km_per_s": 18, "mean_spins_with_what_they_induce_μB": {"Mo2": 1.0}, "chief_couplings": [{"pair": "Mo2–Mo2", "distance_Å": 5.09, "neighbours": 4, "spins": "opposed", "J_meV": -4.43}, {"pair": "Mo2–Mo2", "distance_Å": 6.67, "neighbours": 8, "spins": "half opposed", "J_meV": 0.08}, {"pair": "Mo2–Mo2", "distance_Å": 7.2, "neighbours": 4, "spins": "parallel", "J_meV": -0.26}]}, "structure": {"cell": {"a": 5.094, "c": 11.222}, "sites": [["Ca", "2a", 0, 0, 0], ["In", "2c", 0, 0.5, 0.25], ["Mo", "2b", 0, 0, 0.5], ["Mo", "2d", 0, 0.5, 0.75], ["O", "8g", 0.1682, 0.2413, 0.4142], ["O", "8g", 0.186, 0.7572, 0.8302]], "relaxed_in": "r²SCAN+U (U = 2.7 eV on Mo)", "starting_structure": "a calculated one from the Alexandria database"}, "ground_state": {"method": "r²SCAN+U", "program": "dft", "energy_above_hull_meV_per_atom": 60, "magnetic_order": "antiferromagnetic"}, "notes_on_the_results": {"notes": ["All of one atom's couplings add up to: Mo2 +16.7 meV. In such a sum each counts as positive where it favours this order. In the model, parallel spins lie 17 meV per spin above this order, with the structure held.", "In the model this order is stable against every small turn, so no spiral, canting or other order lies lower.", "In one direction its order has next to no stiffness, since its layers or chains are hardly coupled or since couplings cancel, and a lone layer or chain of such spins never quite orders. So the Monte Carlo's figure is only an estimate: the temperature at which the order spreads across the finite sample that was simulated, or across one of its layers. Whether and where the real crystal orders would depend on its anisotropy and on quantum fluctuations, which are left out.", "The magnons are from linear spin-wave theory without anisotropy. The long waves' speed in the slowest direction couldn't be settled."]}, "run_times": {"this_property": ["r²SCAN+U single point, 4 runs (24 atoms, 32 k-points, spin-polarised): 25 to 40 s each on 4 vCPUs (AMD EPYC), summing to 2.2 min.", "r²SCAN+U single point, 2 runs (24 atoms, 40 k-points, spin-polarised): 18 to 21 s each on 16 vCPUs (AMD EPYC).", "UppASD, classical Heisenberg Monte Carlo temperature scan with the model's ground state and spin waves (2 spins and 16 couplings per cell, supercells of some thousands of spins): 43 s on 16 vCPUs (AMD EPYC).", "Together these used 31 vCPU-minutes."]}}